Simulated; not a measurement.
{"formula": "Ba5Ti2N6", "space_group": "P-1", "property": "Seebeck coefficient against doping and temperature", "of": {"carriers": "holes"}, "method": {"name": "Boltzmann equation at a constant relaxation time, on r²SCAN's bands with spin–orbit coupling", "program": "The DFT code and BoltzTraP2 26.3.1", "known_error": "In our only tests with gaps over 1 eV in r²SCAN, on three oxides and TiCoSb, whose gaps reach 2.2 eV, it fell short of all 14 measured coefficients, typically by a third. Our checks add no k-points between the lines that a note describes, so a value can occasionally be off by several times what they show, above all where many bands cross near an edge, as in a supercell."}, "notes": ["Each mass is that of one parabolic band with as many holes and the same conductivity or Seebeck coefficient.", "The values without an axis are for grains of all orientations side by side. In so low a symmetry the axes are the conductivity's principal ones, which are found anew at each doping and temperature.", "While one sign of carrier conducts, the coefficient depends on how the relaxation time changes with energy, and not on its length. The second set of values has scattering in proportion to the density of states, which in doped crystals missed measurements by more, nearly always falling short, and sometimes had the wrong sign.", "The highest power factor is sought among the dopings of 10¹⁷ to 10²¹ per cm³ that give the coefficient the carriers' own sign, and leave the Fermi level within 0.5 eV of the gap.", "Doping only moves the Fermi level in the static crystal's bands, which is crude at 10²¹ per cm³. Phonon drag and polarons are left out, and whether the crystal can be so doped or so heated isn't calculated.", "The remaining notes are on the crystal's structure and ground state.", "The gap in r²SCAN is typically 20 to 30% too narrow, by our tests."], "values": {"net_doping_per_cm3": [1e+18, 1e+19, 1e+20, 1e+21], "seebeck_coefficient_microvolt_per_K": {"300 K": [715, 517, 318, 121], "600 K": [764, 565, 366, 166], "900 K": [789, 591, 392, 192]}, "seebeck_coefficient_with_scattering_by_density_of_states_microvolt_per_K": {"300 K": [701, 503, 305, 116], "600 K": [759, 560, 362, 164], "900 K": [784, 588, 390, 190]}, "seebeck_coefficient_by_axis_microvolt_per_K": {"best conducting": {"300 K": [707, 509, 310, 120], "600 K": [767, 569, 371, 174], "900 K": [794, 596, 398, 197]}, "second": {"300 K": [726, 527, 329, 128], "600 K": [761, 563, 363, 158], "900 K": [781, 583, 384, 183]}, "third": {"300 K": [716, 518, 318, 112], "600 K": [760, 561, 363, 163], "900 K": [790, 592, 394, 195]}}, "conductivity_over_relaxation_time_1e18_per_ohm_m_s": {"300 K": [0.0073, 0.073, 0.72, 6.1], "600 K": [0.0052, 0.052, 0.51, 4.6], "900 K": [0.004, 0.04, 0.4, 3.6]}, "conductivity_over_relaxation_time_by_axis_1e18_per_ohm_m_s": {"best conducting": {"300 K": [0.0099, 0.098, 0.97, 8.0], "600 K": [0.0068, 0.068, 0.67, 6.1], "900 K": [0.0054, 0.054, 0.53, 4.9]}, "second": {"300 K": [0.0073, 0.073, 0.73, 6.5], "600 K": [0.0054, 0.054, 0.54, 4.7], "900 K": [0.0041, 0.041, 0.4, 3.6]}, "third": {"300 K": [0.0048, 0.048, 0.48, 3.9], "600 K": [0.0033, 0.033, 0.33, 2.9], "900 K": [0.0025, 0.025, 0.25, 2.3]}}, "undoped_seebeck_coefficient_microvolt_per_K": {"900 K": -720}, "undoped_seebeck_coefficient_with_scattering_by_density_of_states_microvolt_per_K": {"900 K": -999}, "undoped_seebeck_coefficient_by_axis_microvolt_per_K": {"best conducting": {"900 K": -769}, "second": {"900 K": -723}, "third": {"900 K": -584}}, "undoped_conductivity_over_relaxation_time_1e18_per_ohm_m_s": {"900 K": 0.00012}, "undoped_conductivity_over_relaxation_time_by_axis_1e18_per_ohm_m_s": {"best conducting": {"900 K": 0.00017}, "second": {"900 K": 0.00014}, "third": {"900 K": 6.4e-05}}, "undoped_carriers_of_each_sign_per_cm3": {"900 K": 5100000000000000.0}, "fermi_level_below_the_valence_band_top_eV": {"300 K": [-0.16, -0.1, -0.04, 0.03], "600 K": [-0.37, -0.26, -0.14, 0.0], "900 K": [-0.6, -0.42, -0.24, -0.05]}, "conductivity_mass_in_electron_masses": {"300 K": [3.8, 3.8, 3.9, 4.6], "600 K": [5.4, 5.4, 5.5, 6.2], "900 K": [7.1, 7.1, 7.1, 7.8]}, "seebeck_mass_in_electron_masses": {"300 K": [5.6, 5.6, 5.5, 4.6], "600 K": [4.0, 4.0, 4.0, 3.6], "900 K": [3.3, 3.3, 3.3, 3.0]}, "highest_power_factor_over_relaxation_time_1e10_W_per_m_K2_s": {"300 K": 11, "600 K": 13, "900 K": 13}, "doping_at_that_power_factor_per_cm3": {"300 K": 4e+20, "600 K": 7e+20, "900 K": 1e+21}, "seebeck_coefficient_at_that_power_factor_microvolt_per_K": {"300 K": 190, "600 K": 193, "900 K": 196}, "gap_of_these_bands_eV": 1.82}, "structure": {"cell": {"a": 6.546, "b": 9.455, "c": 9.835, "alpha": 106.36, "beta": 101.71, "gamma": 108.93}, "sites": [["Ba", "2i", 0.0369, 0.224, 0.047], ["Ba", "2i", 0.1588, 0.3626, 0.446], ["Ba", "2i", 0.1934, 0.4834, 0.8593], ["Ba", "2i", 0.2071, 0.9464, 0.3973], ["Ba", "2i", 0.4248, 0.0906, 0.8753], ["Ti", "2i", 0.4452, 0.6529, 0.3081], ["Ti", "2i", 0.469, 0.7426, 0.7081], ["N", "2i", 0.2331, 0.7453, 0.795], ["N", "2i", 0.2432, 0.6623, 0.1491], ["N", "2i", 0.2548, 0.1986, 0.6659], ["N", "2i", 0.2632, 0.0665, 0.1767], ["N", "2i", 0.3746, 0.7175, 0.4964], ["N", "2i", 0.4557, 0.4369, 0.2734]], "relaxed_in": "r²SCAN", "starting_structure": "a calculated one from the Materials Project"}, "ground_state": {"method": "r²SCAN", "program": "dft", "energy_above_hull_meV_per_atom": 0, "magnetic_order": "none"}, "notes_on_the_results": {"notes": ["The bands have a gap of 1.82 eV, against a gap of 1.82 eV without spin–orbit coupling.", "Within 0.3 eV of their top, the valence bands have maxima at the zone-boundary point k = (0, 0, 0.5) (one valley), at the zone-boundary point k = (0.5, 0, −0.5) (one valley, 0.01 eV lower), at a point near k = (0.4, 0, −0.29) (2 valleys, 0.07 eV lower), at Γ (one valley, 0.09 eV lower) and further off at other points. Here k is in the reciprocal axes of the conventional cell. Valleys with a barrier of under 15 meV between them count as one. Where two bands cross, the interpolation can make the crossing look like a valley.", "The sums count the calculated bands' states within 1.2 eV of the band edges, with BoltzTraP2's limit on the Fermi function's argument (fd._FD_XMAX) set to 60. For the second set, our script finds the mean squared velocity at each energy in bins of 0.005 meV, on up to eight randomly shifted k-meshes.", "BoltzTraP2 interpolated the bands from 1,124 k-points that symmetry leaves distinct, and misses further points near the edges by about 1 meV. The crystal's lattice planes lie up to 8.9 Å apart, so each k-point near a band edge was put on a line of 16 across the zone, at right angles to those planes. As a check, the sums were repeated with lines of half as many, and with a Fourier series that is smoother from one line to the next, each time with other random shifts. That changes the given tables of Seebeck coefficients and conductivities by 2% or less, with a coefficient's size taken as at least 86 μV/K and at most 500.", "The undoped values hang on the gap, and the coefficient above all on the assumption that electrons and holes have the same relaxation time. At 900 K they hold only for a perfect crystal, since a real one's defects can outnumber so few carriers. At 300 and 600 K so few carriers cross the gap that they aren't given."]}, "run_times": {"this_property": ["r²SCAN+SOC single point with band energies, 3 runs (26 atoms, 24 k-points): from 50 s (bands at 42 k-points) to 2.1 min (bands at 97 k-points) on 16 vCPUs (AMD EPYC), summing to 4.7 min.", "r²SCAN+SOC single point with band energies, 5 runs (26 atoms, 24 k-points): from 2.6 min (bands at 187 k-points) to 7.2 min (bands at 186 k-points) on 16 vCPUs (Intel Xeon), summing to 24 min.", "BoltzTraP2, band interpolation and Boltzmann transport, 3 runs (26 atoms, 25 bands): from 25 s (564 irreducible k-points) to 32 s (1,124 irreducible k-points) on 4 vCPUs (AMD EPYC), summing to 89 s.", "BoltzTraP2, band interpolation and search for valleys (26 atoms, 25 bands, 196 irreducible k-points): 2 s on 4 vCPUs (AMD EPYC).", "Together these used 7.8 vCPU-hours."]}}